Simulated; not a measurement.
{"material": "amorphous SiO₂/largely crystalline HfO₂ with an oxide layer of 75% Mo and 25% Gd", "family": "dipole layers between amorphous silica and largely crystalline hafnia", "design": {"dopant": "Mo", "codopant": "Gd", "share": 25}, "added_cations_1e14_per_cm2": {"Gd": 1.81, "Mo": 5.44}, "method": "Learned potentials made this structure. NEP89 quenched the two films, and PET-MAD relaxed them, and then, with every mass set to 25 u, melted the middle of the stack at 5000 K, held it at 3200 K for 4.5 ps, cooled it to 1400 K in 9 ps and then to 100 K, and relaxed it. r²SCAN in VASP at 420 eV (PAW, Γ point, dipole correction) then relaxed it for up to 12 steps, towards 0.12 eV/Å. Atoms tagged 0 stayed where the potentials put them, and those tagged 2 moved as one body. A threshold shift is the vacuum step of a blank, which is the same stack with a layer of HfO₂, less this stack's. The learned potential is poor for open 4f shells, so it melted Y in place of Gd, and only the DFT relaxation tells the two apart. There Gd is trivalent, with its 4f electrons held in the core, so their levels are left out of the gap. Our DFT code has no PAW file of Eu, Gd or Yb with 4f in the core, so VASP calculated these cells. The undoped ones are our DFT code's.", "check_against_measurements": "This method missed its check: for six elements, differences between mean shifts were 0.32 V off, where 0.25 was allowed and predicting no change gives 0.44. That supports a large change's direction, and not its size. The other quantities are unchecked. Measured with Gd alone, in other stacks: about −0.35 V from a cap of unknown dose, though +0.11 V without the gate's silicon overlayer (Caraveo-Frescas et al., Applied Physics Letters, 2012). No measured shift was compared for Mo.", "limits": "There is no silicon channel, gate metal or fixed charge, and the layer was put at the interface by hand. The potentials have no explicit long-range electrostatics. PET-MAD's energies favour large dipoles more than r²SCAN's do, so it probably exaggerates differences between layers. The slab's free faces can set its gap. The melt's height is fixed by an assumed volume for each oxide, which the added thickness mostly repeats.", "note": "This is one small glass. Its step scatters from glass to glass by 0.6 to 1.2 V, depending on the layer, so only the mean of many is a prediction. A state's shares are of its weight inside VASP's PAW spheres, and another division would give other shares.", "zero_of_the_shifts": "The blank only adds HfO₂ to HfO₂, which should shift nothing, yet its vacuum step lies 0.26 ± 0.05 V from that of the stack with no layer, for an unknown cause. So the zero of these shifts is unsure by about that much, and those from the blank were mostly more negative than the measured ones.", "threshold_shift_of_all_cells_V": {"mean": -0.372, "standard_error": 0.076, "cells": 127, "mean_from_the_stack_with_no_layer": -0.111}, "r2SCAN": {"vacuum_step_hafnia_less_silica_eV": -0.841, "slab_gap_eV": 2.7, "highest_filled_state_shares": {"Si": 0.0, "O": 0.91, "Hf": 0.06, "Mo": 0.03, "Gd": 0.0}, "lowest_empty_state_shares": {"Si": 0.0, "O": 0.23, "Hf": 0.06, "Mo": 0.7, "Gd": 0.01}, "threshold_shift_V": -0.555, "largest_force_left_eV_per_angstrom": 0.384, "dopants": {"Gd": {"effective_coordination_number": 5.85, "oxygen_bond_angstrom": 2.296, "share_of_its_oxygens_on_Si": 0.15, "share_of_its_oxygens_on_Hf": 0.31}, "Mo": {"effective_coordination_number": 4.17, "oxygen_bond_angstrom": 1.802, "share_of_its_oxygens_on_Si": 0.04, "share_of_its_oxygens_on_Hf": 0.5}}, "Si_O_Si_bridges": 47, "oxygens_on_one_Si": 2, "O_O_bonds": 0}, "structure_from_the_learned_potentials": {"cell_angstrom": [10.5, 10.5, 30.0], "elements": "Si O O Si O O O O O O O O O O Si O O O O Si O Si O Si O O O Si O O Si O Si Si O O O O O Si O O Si Si Si Si Si O O O O O O Si Si O O O Si Si Si Si O O O O O O Si Si O O O O Hf O O Hf Hf O O Hf O O O O O Hf Hf O O Hf Hf O O Hf O O O O O Hf O O O Hf Hf Hf O O Hf O O O Hf O O O O O O O O Hf O Hf Hf Hf Hf O O O O O O O O Hf Hf Hf Hf O O O Mo O Gd O O Mo O O Mo O O O O O O O Mo O Mo O Mo O O O O Gd O O O", "tags": "10011111001101001000000010101101100110010001010000011001001111001111100122122122222111111222112121112121222112121222112211221121211122121222111111111111111111111111111111111", "positions_angstrom": [[5.426, 5.192, 9.688], [6.033, 1.217, 6.112], [3.886, 8.082, 8.428], [3.241, 4.308, 11.553], [1.273, 1.176, 11.768], [0.475, 6.648, 11.631], [10.226, 0.446, 9.628], [6.845, 4.509, 10.131], [4.447, 2.524, 7.839], [1.002, 2.716, 5.076], [3.426, 2.804, 12.185], [7.599, 2.292, 11.139], [8.086, 0.843, 7.798], [2.763, 8.268, 11.394], [3.244, 1.565, 8.369], [6.092, 9.52, 7.645], [1.606, 4.361, 11.379], [9.304, 9.105, 7.847], [6.905, 5.936, 5.841], [1.547, 9.244, 5.679], [5.449, 5.414, 8.091], [9.769, 4.477, 8.308], [0.288, 3.91, 7.208], [2.596, 6.413, 5.802], [6.63, 0.327, 12.566], [10.462, 9.365, 5.4], [7.835, 10.257, 10.131], [6.982, 0.121, 6.815], [3.806, 5.559, 12.428], [4.104, 4.342, 10.15], [2.14, 1.703, 5.69], [9.251, 4.452, 11.492], [5.146, 6.539, 12.194], [4.805, 9.402, 8.616], [7.857, 9.764, 5.746], [8.957, 3.321, 9.1], [1.295, 7.815, 9.428], [8.753, 5.523, 7.618], [1.642, 5.239, 5.204], [2.847, 1.45, 11.495], [5.622, 3.816, 5.94], [9.032, 7.354, 5.784], [8.516, 5.862, 6.054], [7.782, 0.7, 11.483], [4.952, 2.414, 6.288], [0.06, 0.258, 11.246], [9.152, 8.893, 6.212], [4.192, 6.049, 5.783], [2.104, 0.169, 5.138], [2.278, 7.878, 5.097], [9.487, 4.816, 5.193], [2.882, 1.77, 9.901], [0.329, 9.198, 11.487], [5.515, 5.344, 6.456], [2.284, 7.912, 8.18], [5.055, 9.416, 10.214], [2.138, 6.531, 7.357], [2.01, 1.713, 7.326], [8.899, 10.379, 8.852], [1.229, 7.963, 11.029], [0.248, 5.163, 11.028], [8.145, 3.637, 10.459], [3.814, 0.082, 8.206], [1.738, 9.137, 7.283], [0.115, 5.26, 9.431], [6.678, 2.737, 14.151], [5.362, 6.555, 10.552], [3.685, 0.141, 11.968], [4.134, 9.131, 11.537], [0.465, 4.179, 5.618], [3.65, 2.209, 5.341], [4.943, 8.143, 12.55], [7.331, 10.084, 24.858], [2.083, 3.073, 24.875], [7.629, 8.428, 20.744], [2.083, 10.077, 24.863], [4.526, 6.57, 24.924], [2.545, 8.069, 20.892], [5.955, 3.073, 23.384], [9.77, 3.077, 24.921], [7.33, 3.08, 24.851], [0.71, 10.078, 23.391], [9.772, 6.58, 24.915], [0.546, 7.356, 17.215], [4.068, 1.44, 20.083], [3.71, 10.152, 17.897], [0.952, 10.141, 21.33], [2.317, 1.154, 17.364], [8.489, 4.742, 20.954], [2.082, 6.58, 24.874], [4.526, 3.068, 24.919], [0.712, 3.079, 23.4], [1.861, 4.891, 20.598], [7.042, 5.076, 19.655], [10.095, 4.828, 23.106], [2.426, 8.562, 17.586], [2.119, 8.325, 22.912], [9.16, 8.627, 19.011], [4.214, 4.295, 19.64], [9.112, 6.308, 14.551], [7.367, 8.327, 22.907], [10.259, 6.823, 19.182], [10.094, 8.329, 23.1], [0.96, 6.674, 21.202], [2.122, 4.83, 22.919], [8.625, 8.328, 24.489], [3.375, 1.32, 24.497], [4.926, 9.965, 19.587], [6.34, 3.403, 17.925], [7.369, 4.835, 22.902], [2.326, 1.148, 20.899], [4.526, 10.07, 24.922], [8.856, 6.822, 20.781], [9.772, 10.078, 24.914], [8.622, 1.328, 24.486], [7.366, 1.328, 22.9], [9.132, 1.026, 16.281], [6.211, 10.096, 21.271], [10.094, 1.331, 23.102], [4.839, 1.321, 23.1], [3.428, 6.241, 20.981], [6.536, 8.785, 19.039], [4.844, 4.824, 23.109], [3.374, 8.32, 24.497], [8.779, 2.824, 21.082], [5.098, 6.236, 19.743], [8.622, 4.828, 24.489], [7.605, 1.281, 20.675], [5.956, 10.074, 23.389], [1.507, 3.019, 21.182], [3.939, 7.963, 19.234], [6.109, 6.952, 21.25], [2.119, 1.332, 22.912], [4.842, 8.322, 23.106], [8.855, 0.882, 18.992], [7.332, 6.579, 24.868], [10.281, 4.878, 19.958], [0.713, 6.578, 23.397], [5.961, 6.574, 23.394], [3.378, 4.821, 24.502], [10.227, 10.16, 19.711], [6.581, 0.242, 15.662], [7.148, 4.965, 15.848], [8.799, 10.077, 21.17], [9.76, 2.647, 16.234], [1.836, 5.548, 18.602], [7.891, 4.706, 13.759], [8.765, 8.625, 16.113], [8.704, 6.193, 17.837], [7.26, 5.158, 17.56], [5.809, 6.193, 17.767], [1.267, 8.472, 19.323], [6.031, 1.112, 14.23], [4.354, 1.204, 14.452], [3.312, 4.334, 16.334], [3.968, 2.328, 17.813], [1.059, 2.544, 16.587], [3.471, 9.827, 21.041], [1.508, 10.016, 16.656], [9.262, 0.627, 12.138], [9.996, 7.475, 15.564], [9.468, 3.273, 14.631], [2.199, 5.536, 16.709], [6.259, 0.982, 18.946], [5.154, 2.781, 19.113], [8.9, 3.63, 17.409], [0.861, 5.363, 15.614], [6.072, 2.768, 20.868], [0.527, 8.28, 14.508], [7.751, 10.101, 17.475], [6.383, 5.893, 12.937], [3.121, 7.092, 16.412], [1.342, 0.972, 19.09]]}, "structure_after_r2SCAN": {"cell_angstrom": [10.5, 10.5, 30.0], "elements": "Si O O Si O O O O O O O O O O Si O O O O Si O Si O Si O O O Si O O Si O Si Si O O O O O Si O O Si Si Si Si Si O O O O O O Si Si O O O Si Si Si Si O O O O O O Si Si O O O O Hf O O Hf Hf O O Hf O O O O O Hf Hf O O Hf Hf O O Hf O O O O O Hf O O O Hf Hf Hf O O Hf O O O Hf O O O O O O O O Hf O Hf Hf Hf Hf O O O O O O O O Hf Hf Hf Hf O O O Mo O Gd O O Mo O O Mo O O O O O O O Mo O Mo O Mo O O O O Gd O O O", "tags": "10011111001101001000000010101101100110010001010000011001001111001111100122122122222111111222112121112121222112121222112211221121211122121222111111111111111111111111111111111", "positions_angstrom": [[5.488, 5.214, 9.689], [6.033, 1.217, 6.112], [3.886, 8.082, 8.428], [3.342, 4.332, 11.587], [1.311, 1.197, 11.755], [0.499, 6.658, 11.605], [10.231, 0.466, 9.616], [6.916, 4.538, 10.107], [4.447, 2.524, 7.839], [1.002, 2.716, 5.076], [3.473, 2.817, 12.214], [7.623, 2.297, 11.093], [8.086, 0.843, 7.798], [2.811, 8.284, 11.4], [3.244, 1.565, 8.369], [6.092, 9.52, 7.645], [1.717, 4.426, 11.358], [9.304, 9.105, 7.847], [6.905, 5.936, 5.841], [1.547, 9.244, 5.679], [5.449, 5.414, 8.091], [9.769, 4.477, 8.308], [0.288, 3.91, 7.208], [2.596, 6.413, 5.802], [6.666, 0.455, 12.624], [10.462, 9.365, 5.4], [7.845, 10.262, 10.144], [6.982, 0.121, 6.815], [3.965, 5.557, 12.464], [4.191, 4.35, 10.182], [2.14, 1.703, 5.69], [9.343, 4.432, 11.436], [5.288, 6.568, 12.212], [4.805, 9.402, 8.616], [7.857, 9.764, 5.746], [8.984, 3.301, 9.077], [1.327, 7.825, 9.447], [8.753, 5.523, 7.618], [1.642, 5.239, 5.204], [2.895, 1.465, 11.514], [5.622, 3.816, 5.94], [9.032, 7.354, 5.784], [8.516, 5.862, 6.054], [7.802, 0.722, 11.481], [4.952, 2.414, 6.288], [0.096, 0.283, 11.232], [9.152, 8.893, 6.212], [4.192, 6.049, 5.783], [2.104, 0.169, 5.138], [2.278, 7.878, 5.097], [9.487, 4.816, 5.193], [2.931, 1.771, 9.916], [0.363, 9.224, 11.465], [5.515, 5.344, 6.456], [2.284, 7.912, 8.18], [5.055, 9.44, 10.219], [2.138, 6.531, 7.357], [2.01, 1.713, 7.326], [8.901, 10.377, 8.853], [1.274, 7.982, 11.049], [0.336, 5.173, 10.992], [8.189, 3.635, 10.436], [3.814, 0.082, 8.206], [1.738, 9.137, 7.283], [0.156, 5.253, 9.404], [7.045, 2.851, 14.156], [5.451, 6.575, 10.561], [3.736, 0.167, 12.024], [4.175, 9.15, 11.57], [0.465, 4.179, 5.618], [3.65, 2.209, 5.341], [5.015, 8.163, 12.558], [8.374, 10.374, 24.524], [3.126, 3.363, 24.541], [8.658, 8.73, 20.434], [3.126, 10.367, 24.529], [5.569, 6.86, 24.59], [3.53, 8.38, 20.561], [6.998, 3.363, 23.049], [10.813, 3.367, 24.587], [8.373, 3.37, 24.517], [1.753, 10.368, 23.057], [10.815, 6.87, 24.581], [1.538, 7.598, 16.916], [5.105, 1.722, 19.855], [4.709, 10.417, 17.582], [1.952, 10.45, 20.989], [3.386, 1.404, 16.799], [9.567, 5.022, 20.69], [3.126, 6.87, 24.539], [5.569, 3.358, 24.585], [1.755, 3.369, 23.066], [2.882, 5.18, 20.305], [8.071, 5.324, 19.424], [11.138, 5.118, 22.772], [3.426, 8.827, 17.264], [3.162, 8.615, 22.577], [10.188, 8.924, 18.696], [5.188, 4.594, 19.415], [9.775, 6.494, 14.322], [8.41, 8.617, 22.572], [11.264, 7.12, 18.874], [11.137, 8.619, 22.766], [1.974, 6.981, 20.885], [3.165, 5.12, 22.584], [9.668, 8.618, 24.154], [4.418, 1.61, 24.162], [5.916, 10.263, 19.287], [7.344, 3.655, 17.701], [8.412, 5.125, 22.568], [3.304, 1.447, 20.522], [5.569, 10.36, 24.588], [9.855, 7.111, 20.449], [10.815, 10.368, 24.58], [9.665, 1.618, 24.151], [8.409, 1.618, 22.566], [9.829, 1.318, 15.865], [7.23, 10.378, 20.956], [11.137, 1.621, 22.767], [5.882, 1.611, 22.766], [4.416, 6.568, 20.72], [7.532, 9.068, 18.767], [5.887, 5.114, 22.774], [4.418, 8.61, 24.163], [9.792, 3.105, 20.752], [6.058, 6.527, 19.506], [9.665, 5.118, 24.154], [8.62, 1.568, 20.35], [6.999, 10.364, 23.055], [2.507, 3.311, 20.858], [4.929, 8.231, 18.935], [7.134, 7.25, 20.94], [3.162, 1.622, 22.578], [5.886, 8.612, 22.772], [9.855, 1.15, 18.638], [8.375, 6.869, 24.533], [11.322, 5.176, 19.672], [1.756, 6.868, 23.062], [7.004, 6.864, 23.06], [4.421, 5.111, 24.168], [11.264, 10.478, 19.341], [7.129, 0.343, 15.544], [7.943, 5.174, 15.724], [9.818, 10.387, 20.816], [10.598, 2.89, 15.868], [2.84, 5.843, 18.315], [8.335, 4.944, 13.622], [9.777, 8.832, 15.825], [9.706, 6.453, 17.564], [8.226, 5.417, 17.421], [6.797, 6.501, 17.582], [2.27, 8.774, 18.985], [6.331, 1.278, 14.325], [4.68, 1.394, 14.916], [4.069, 4.542, 16.027], [4.904, 2.618, 17.603], [1.899, 2.63, 16.133], [4.451, 10.124, 20.705], [2.536, 10.213, 16.266], [9.293, 0.657, 12.114], [10.876, 7.551, 15.26], [10.155, 3.589, 14.319], [3.042, 5.822, 16.416], [7.243, 1.263, 18.664], [6.117, 3.061, 18.88], [9.902, 3.903, 17.118], [1.601, 5.604, 15.402], [7.092, 3.058, 20.619], [1.384, 8.246, 14.088], [8.736, 10.304, 17.167], [6.577, 5.987, 12.93], [4.032, 7.319, 16.056], [2.426, 1.217, 18.671]]}, "run_times": ["melt and quench of 2 cells with the learned potential PET-MAD, 64 runs (173 atoms): 2,677 to 6,083 s each on 4 vCPUs (AMD EPYC, Intel Xeon).", "r²SCAN relaxation in VASP, 128 runs (173 atoms): 1,698 to 10,120 s each on 16 vCPUs (AMD EPYC, Intel Xeon).", "HSE06 single point in VASP, 4 runs (173 atoms): 1,449 to 2,208 s each on 16 vCPUs (AMD EPYC, Intel Xeon)."]}